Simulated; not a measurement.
{"formula": "V6PdSn", "space_group": "Pm-3", "property": "Mössbauer parameters", "of": {"nucleus": "119Sn"}, "method": {"name": "r²SCAN", "program": "dft", "known_error": "In our tests its isomer shifts missed 27 measured ones by 0.12 mm/s on average, and its splittings were typically a quarter off, and too large for tin(II)."}, "notes": ["The parameters are for atoms at rest. Velocities are for the γ ray of 23.87 keV. The splitting has the sign of eQVzz, for the excited level's tabulated quadrupole moment Q of −132 mb (Stone, IAEA, INDC(NDS)-0833, 2021).", "The hyperfine field rests on the calculated magnetic order, leaves out its orbital and dipolar parts, and isn't given as a value. At Sb in Pd₂MnSb it was 15% too large (Phys. Rev. C 13, OSTI 7362589).", "The isomer shift is against CaSnO₃ or SnO₂, from the density at the nucleus by a straight line that is fitted to the measured shifts of 27 sites. How well it ranks similar crystals hasn't been tested.", "Spin–orbit coupling is left out, which can move the gradients at and beside Sn. In our tests it moved some heavy elements' by next to nothing, and Bi's in Bi₂Se₃ by over half.", "The gradients are those of the magnetic state, whose order, uneven filling of the orbitals or slight distortion can give a site a gradient or an asymmetry that the structure's symmetry forbids.", "The remaining notes are on the crystal's structure and ground state.", "r²SCAN can give a metal moments that are too large, or that the real one lacks, and can choose the wrong order."], "caution": "The crystal's structure or ground state is in some doubt; see the notes after the results.", "values": {"sites": {"Sn": {"isomer_shift_mm_per_s": 1.5, "quadrupole_splitting_mm_per_s": -0.12, "Vzz_1e21_V_per_m2": 1.49, "asymmetry": 0, "Vzz_axis": "along ⟨111⟩", "contact_hyperfine_field_T": null}}}, "structure": {"cell": {"a": 4.907}, "sites": [["V", "6f", 0.2428, 0, 0.5], ["Pd", "1a", 0, 0, 0], ["Sn", "1b", 0.5, 0.5, 0.5]], "relaxed_in": "r²SCAN", "starting_structure": "a calculated one from the Open Quantum Materials Database"}, "ground_state": {"method": "r²SCAN", "program": "dft", "energy_above_hull_meV_per_atom": 57, "magnetic_order": "antiferromagnetic"}, "notes_on_the_results": {"notes": ["At Sn the calculation gives a contact hyperfine field of zero.", "By Löwdin's projections, Sn's valence shell holds 1.35 s and 3.41 p electrons, of which the p orbital along the axis of Vzz holds 1.13 electrons, and the two across it 1.14 each on average. These counts move charge from anions to cations, so they compare only between sites with like neighbours, and to about 0.03 electron. In our tests an imbalance of under 0.2 electron followed the gradient poorly. In a few test crystals an s electron was worth about +3.6 mm/s of shift, and a p electron −0.4.", "The structure's symmetry would allow no gradient at Sn, but the magnetic order, or a distortion too slight to be shown, breaks that symmetry.", "The remaining notes are on the crystal's structure and ground state.", "In its magnetic order, a distortion strains the crystal by up to 1.3% and shifts atoms by up to 0.03 Å, which is averaged out in the structure that is given."]}, "run_times": {"this_property": ["r²SCAN single point with electric field gradients, 2 runs (8 atoms, spin-polarised): 87 s (1,458 k-points) and 3.5 min (3,456 k-points) on 16 vCPUs (AMD EPYC).", "r²SCAN single point (8 atoms, 686 k-points, spin-polarised): 70 s on 16 vCPUs (AMD EPYC).", "Together these used 98 vCPU-minutes."]}}